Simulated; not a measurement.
{"formula": "Ge2ON2", "space_group": "Cmc2_1", "property": "elastic stiffness", "method": {"name": "r²SCAN, from the stresses under strains of about 1% with the atoms relaxed, at 0 K", "program": "our DFT code", "known_error": "In our tests of r²SCAN on semiconductors and insulators without moments, the bulk modulus was typically 6% from the measured one (167 crystals), and the shear modulus 4%, mostly too high (57)."}, "notes": ["The constants are the independent ones, in Voigt's notation, with x along a and y in the plane of a and b.", "The first three moduli are a polycrystal's, as Hill's means of Reuss's and Voigt's bounds, and they give the sound speeds and the Debye temperature. The hydrostatic bulk modulus is a single crystal's, in the limit of zero pressure. The minimum conductivity is Cahill's estimate of what vibrations alone would carry in the same solid fully disordered, at high temperature, and isn't the crystal's.", "An elastically stable crystal can still have unstable vibrations.", "The remaining notes are on the crystal's structure and ground state.", "The gap in r²SCAN is typically 20 to 30% too narrow, by our tests."], "caution": "The crystal's structure or ground state is in some doubt; see the notes after the results.", "structure": {"cell": {"a": 9.33, "b": 5.775, "c": 5.124}, "sites": [["Ge", "8b", 0.1751, 0.1542, 0], ["O", "4a", 0, 0.2404, 0.0817], ["N", "8b", 0.2083, 0.1283, 0.6508]], "relaxed_in": "r²SCAN", "starting_structure": "a measured one from the Crystallography Open Database"}, "values": {"bulk_modulus_GPa": 85.4, "shear_modulus_GPa": 65.7, "young_modulus_GPa": 157, "poisson_ratio": 0.19, "elastically_stable": true, "elastic_constants_GPa": {"C11": 183, "C12": 42.8, "C13": 31.8, "C22": 159, "C23": 16.9, "C33": 253, "C44": 105, "C55": 36.9, "C66": 47.2}, "density_g_per_cm3": 4.55, "hydrostatic_bulk_modulus_GPa": 84.3, "bulk_modulus_bounds_GPa": [84.3, 86.4], "shear_modulus_bounds_GPa": [60.0, 71.4], "universal_anisotropy_index": 0.97, "bulk_over_shear_modulus": 1.3, "young_moduli_along_x_y_z_GPa": [168, 148, 247], "linear_compressibilities_along_x_y_z_per_TPa": [3.77, 4.95, 3.14], "longitudinal_sound_speed_km_per_s": 6.16, "transverse_sound_speed_km_per_s": 3.8, "mean_sound_speed_km_per_s": 4.19, "debye_temperature_K": 520, "minimum_lattice_thermal_conductivity_W_per_m_K": 1.3}, "ground_state": {"method": "r²SCAN", "program": "our DFT code", "energy_above_hull_meV_per_atom": 4, "magnetic_order": "none"}, "notes_on_the_results": {"notes": ["The remaining notes are on the crystal's structure and ground state.", "Only estimates put some other structures of this formula higher, so one may still be lower. They rest partly on a stored DFT result in VASP's r²SCAN, shifted by a fit to the scale of our DFT code's r²SCAN, and partly on structures that a learned potential relaxed, and DFT didn't."]}, "run_times": {"this_property": ["Our DFT code, r²SCAN relaxation in a fixed cell for the elastic constants, 6 runs (10 atoms, 150 k-points, 5 steps): 10 to 15 s each on 16 vCPUs (AMD EPYC), summing to 72 s.", "Our DFT code, r²SCAN relaxation in a fixed cell for the elastic constants (10 atoms, 150 k-points, 2 steps): 15 s on 4 vCPUs (AMD EPYC).", "Together these used 20 vCPU-minutes."]}}